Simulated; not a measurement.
{"reaction": "V(NEtMe)4 + HF → VF(NEtMe)3 + HNEtMe", "what": "Exchange of NEtMe in tetrakis(ethylmethylamido)vanadium with HF, in the gas", "ligands": {"NEtMe": "ethylmethylamido"}, "about": "Each species is calculated as one uncharged molecule in vacuum, in its lowest form found, whatever its form in a real solid, liquid or vapour. Molecules are chosen to fill series, and some have never been made.", "series": ["Exchange of NEtMe in M(NEtMe)4 with HF, in the gas", "Exchange of X in VX4 with HF, in the gas", "Exchange of NEtMe in V(NEtMe)4 with a co-reactant, in the gas"], "method": {"program": "The DFT code, in Gaussian basis sets, with all electrons and scalar relativity (X2C).", "structures": "Shapes, conformers and spins were searched with the learned potential OrbMol-v2. The lowest few of each spin were then relaxed in PBE0-D3(BJ), which also gave the harmonic vibrations. That used x2c-TZVPPall on C and H, and the energies' basis on other atoms.", "energies": "Single points on those structures, each with a search for lower electronic states, in x2c-TZVPPall (quadruple zeta from K on) with added diffuse functions, and with no counterpoise correction. Open shells are unrestricted, and so is a singlet where that lowers it. Each species has the spin that is lowest in ωB97M-V, which is the main method. ωB97M(2) is a double hybrid. Its second-order term can fail badly for a partly filled d shell, above all in the first row.", "thermal_terms": "An ideal gas at 1 bar, of rigid rotors with PBE0-D3(BJ)'s unscaled harmonic vibrations. The entropy of modes under about 100 cm⁻¹ is damped by Grimme's formula. Only one conformer counts, so entropies and free energies of floppy molecules are rough. All the methods share these terms, and the spin–orbit shift.", "charges_and_bond_orders": "Intrinsic charges and spin populations come from the DFT code's own form of intrinsic atomic orbitals, and bond orders are Wiberg–Mayer indices in similar orbitals.", "spin_orbit_coupling": "Only degenerate radicals' first-order lowering is counted, from their PBE0 orbitals, or for a free atom from the DFT code's built-in PBE atom."}, "check_against_measurements": "This reaction counts as unchecked, as the check had too few cases like it. On 30 measured exchange enthalpies (nearly all the mean, per ligand, of replacing all of a centre's halides, methyls or hydrides with HF or water), ωB97M-V is off by a mean of 5 kJ/mol (11%), and passes the marks that were set beforehand.", "check_of_the_search": "Of 139 random reactions that were searched again, with 2.5 times the effort and other random starts, 0 of 263 species and 2 of 32 saddles came out over 4 kJ/mol lower. The largest fall in a barrier was 41 kJ/mol (13%). The reaction enthalpies moved by a mean of 0.1 kJ/mol (0.04%). That leaves out 1 whose repeat hadn't ended.", "products_less_reactants": {"enthalpy_at_298_K_kJ_per_mol": {"ωB97M-V": -80.4, "PBE0-D3(BJ)": -76.1, "r²SCAN-D4": -85.1, "ωB97M(2)": -73.1}, "agreement": "The 4 values agree on its sign. They span 12 kJ/mol, or 15% of ωB97M-V's.", "its_parts_kJ_per_mol": {"ωB97M-V electronic energy": -85.9, "spin–orbit shift": 0.0, "PBE0-D3(BJ) zero-point energy": 9.7, "heating to 298 K": -4.2}, "PBE0-D3(BJ)_entropy_at_298_K_J_per_mol_K": 51, "ωB97M-V_Gibbs_energy_at_1_bar_kJ_per_mol": {"298 K": -96, "500 K": -107, "700 K": -118}, "D3(BJ)_dispersion's_part_of_PBE0's_value_kJ_per_mol": 24.1}, "barrier": {"path": "One step, in the reactant's spin, in which one molecule of the co-reactant binds to the centre, and passes a hydrogen to the leaving ligand's donor atom. No other mechanism was searched, and one may be faster. Any complex of the two reactants isn't calculated here. Where a Lewis acid meets a base such as NH3 or H2O, the barrier from their complex can be higher by 100 kJ/mol or more.", "search": "It's the lowest found in 48 tries with the learned potential OrbMol-v2, refined in PBE0-D3(BJ). It was followed downhill to both sides in PBE0-D3(BJ) too.", "check_against_measurements": "This kind of step is unchecked, as the check had no such case. A check on 9 measured activation energies (of β-hydride elimination from alkyls of B, Al and Ga, and of the decay of SiH4, Si2H6 and GeH4) missed its marks, as only 5 gave a saddle in PBE0. With ωB97M-V added for such saddles, 9 of the same cases give one, and ωB97M-V is off by a mean of 10 kJ/mol (6.3%), and most on Si2H6, whose saddle lies under its products. Its changes between like molecules are 83% off, and too few are clear for a verdict.", "notes": ["The saddle lies below the separate reactants, which first bind to each other."], "from_the_separate_reactants_to_the_saddle_without_tunnelling": {"enthalpy_at_298_K_kJ_per_mol": {"ωB97M-V": -34.1, "PBE0-D3(BJ)": -37.2, "r²SCAN-D4": -45.8, "ωB97M(2)": -35.8}, "agreement": "The 4 values agree on its sign. They span 12 kJ/mol, or 35% of ωB97M-V's.", "its_parts_kJ_per_mol": {"ωB97M-V electronic energy": -35.5, "spin–orbit shift": 0.0, "PBE0-D3(BJ) zero-point energy": 8.8, "heating to 298 K": -7.4}, "PBE0-D3(BJ)_entropy_at_298_K_J_per_mol_K": -169, "ωB97M-V_Gibbs_energy_at_1_bar_kJ_per_mol": {"298 K": 16, "500 K": 50, "700 K": 83}, "D3(BJ)_dispersion's_part_of_PBE0's_value_kJ_per_mol": -13.6}, "saddle_in_PBE0-D3(BJ)": {"imaginary_wavenumber_cm⁻¹": 170, "breaking": [{"bond": "F–H", "length_Å": 1.254, "order": 0.28}, {"bond": "V–N", "length_Å": 2.034, "order": 0.54}], "forming": [{"bond": "N–H", "length_Å": 1.162, "order": 0.55}, {"bond": "V–F", "length_Å": 2.86, "order": 0.05}], "moving_hydrogen's_intrinsic_charge_e": 0.34, "centre's_intrinsic_charge_e": 1.31, "atoms_Å": "V 0.000 0.000 0.000; C -0.171 -1.188 -3.869; C 0.487 -0.264 -2.855; N 0.602 -0.828 -1.525; C 1.481 -1.972 -1.461; H -1.168 -1.486 -3.539; H 0.415 -2.093 -4.034; H -0.270 -0.680 -4.830; H 1.488 0.009 -3.223; H -0.083 0.664 -2.782; H 1.052 -2.853 -1.952; H 2.442 -1.759 -1.947; H 1.680 -2.240 -0.423; C -0.227 -3.830 1.345; C -0.942 -2.623 0.754; N -0.403 -1.350 1.195; C -0.637 -1.093 2.602; H 0.838 -3.808 1.106; H -0.328 -3.866 2.430; H -0.648 -4.752 0.940; H -0.888 -2.671 -0.335; H -2.009 -2.677 1.017; H -1.692 -1.262 2.859; H -0.376 -0.062 2.842; H -0.032 -1.754 3.233; C 2.867 -0.318 1.864; C 2.907 0.603 0.663; N 1.606 1.195 0.362; C 1.719 2.258 -0.627; H 2.493 0.213 2.740; H 3.869 -0.689 2.081; H 2.212 -1.174 1.692; H 3.615 1.419 0.855; H 3.278 0.072 -0.222; H 0.740 2.704 -0.809; H 2.391 3.045 -0.269; H 2.110 1.878 -1.574; C -3.008 1.151 -2.476; C -2.537 0.282 -1.319; N -1.535 0.909 -0.480; C -2.050 2.031 0.278; H -3.733 0.607 -3.086; H -3.491 2.062 -2.122; H -2.173 1.439 -3.117; H -2.130 -0.653 -1.712; H -3.406 0.008 -0.703; H -1.340 2.317 1.055; H -3.001 1.772 0.763; H -2.232 2.897 -0.369; F 0.240 1.775 2.230; H 1.085 1.590 1.322"}}, "rates": {"method": "Transition-state theory for this one path, with no tunnelling or recrossing, for a free precursor molecule in 100 Pa of the co-reactant. It's capped where the step or its reverse would outrun the collisions of hard spheres 5 Å across. Where the two bind by over about 90 kJ/mol, most of the precursor can be held as their complex, and reacts more slowly than this. It's the forward rate alone, in the high-pressure limit, so a small molecule at a reactor's pressure can be far slower, and a surface far faster. The rates aren't checked against measurements, and an error of 10 kJ/mol changes one 8-fold at 300 °C. The methods share their entropies, whose error can be tenfold too, and isn't in the spread.", "200 °C": {"log10_of_the_rate_per_s": {"ωB97M-V": 5.0, "PBE0-D3(BJ)": 5.4, "r²SCAN-D4": 6.3, "ωB97M(2)": 5.2}, "spread_across_methods_in_powers_of_ten": 1.3, "in_ωB97M-V": {"set_by": "the saddle", "ΔH_kJ_per_mol": -36, "log10_of_the_prefactor_of_exp(−ΔH/RT)_per_s": 1.0}}, "300 °C": {"log10_of_the_rate_per_s": {"ωB97M-V": 4.5, "PBE0-D3(BJ)": 4.7, "r²SCAN-D4": 5.5, "ωB97M(2)": 4.6}, "spread_across_methods_in_powers_of_ten": 1.1, "in_ωB97M-V": {"set_by": "the saddle", "ΔH_kJ_per_mol": -37, "log10_of_the_prefactor_of_exp(−ΔH/RT)_per_s": 1.1}}, "400 °C": {"log10_of_the_rate_per_s": {"ωB97M-V": 4.1, "PBE0-D3(BJ)": 4.3, "r²SCAN-D4": 5.0, "ωB97M(2)": 4.2}, "spread_across_methods_in_powers_of_ten": 0.9, "in_ωB97M-V": {"set_by": "the saddle", "ΔH_kJ_per_mol": -37, "log10_of_the_prefactor_of_exp(−ΔH/RT)_per_s": 1.2}}}, "species": [{"species": "V(NEtMe)4", "name": "tetrakis(ethylmethylamido)vanadium", "formula": "C12H32N4V", "spin": "doublet", "⟨S²⟩_in_ωB97M-V": 0.765, "starts_relaxed": {"by the learned potential": 68, "by DFT, until clearly higher": 2}, "in_PBE0-D3(BJ)": {"bonds_to_the_centre": [{"ligand": "NEtMe", "count": 4, "distances_Å": {"V–N": 1.86}, "bond_order": 0.93, "relaxed_force_constant_N_per_m": 319, "ligand's_intrinsic_charge_e": -0.32}], "angles_degrees": {"N–V–N": [109, 110]}, "centre's_charge_e": {"intrinsic": 1.28, "Bader": 1.95}, "centre's_intrinsic_spin_population": 1.17, "dipole_moment_D": 0.12, "highest_filled_level_eV": -5.67, "orbital_gap_eV": 4.99, "zero_point_energy_kJ_per_mol": 1158.8, "entropy_at_298_K_J_per_mol_K": 706, "strongest_harmonic_infrared_bands_[cm⁻¹,km/mol]": [[906, 159], [1020, 376], [1214, 150], [2965, 299], [2975, 363]], "atoms_Å": "V 0.000 0.000 0.000; C -0.388 -1.265 -3.826; C 0.358 -0.359 -2.857; N 0.512 -0.921 -1.532; C 1.471 -1.997 -1.469; H -1.387 -1.492 -3.449; H 0.137 -2.209 -3.981; H -0.492 -0.781 -4.800; H 1.347 -0.117 -3.278; H -0.180 0.588 -2.768; H 1.138 -2.884 -2.023; H 2.444 -1.698 -1.885; H 1.630 -2.302 -0.433; C -1.643 -0.590 3.354; C -0.263 -0.845 2.763; N -0.263 -1.230 1.369; C -0.847 -2.527 1.127; H -2.158 0.193 2.793; H -2.266 -1.485 3.336; H -1.559 -0.268 4.395; H 0.337 0.063 2.866; H 0.245 -1.624 3.353; H -0.329 -3.303 1.710; H -0.762 -2.789 0.072; H -1.911 -2.577 1.392; C 2.852 1.676 2.407; C 2.514 0.783 1.221; N 1.333 1.196 0.494; C 1.498 2.441 -0.217; H 3.090 2.693 2.092; H 3.718 1.284 2.944; H 2.012 1.727 3.103; H 3.381 0.748 0.542; H 2.357 -0.239 1.577; H 0.633 2.628 -0.856; H 1.593 3.298 0.461; H 2.392 2.427 -0.857; C -3.193 1.159 -2.201; C -2.668 0.336 -1.033; N -1.565 0.952 -0.326; C -1.947 2.109 0.444; H -4.002 0.629 -2.707; H -3.584 2.122 -1.871; H -2.401 1.347 -2.928; H -2.337 -0.638 -1.404; H -3.495 0.137 -0.333; H -1.113 2.443 1.063; H -2.796 1.892 1.111; H -2.242 2.953 -0.192"}}, {"species": "HF", "name": "hydrogen fluoride", "formula": "HF", "smiles": "F", "spin": "singlet"}, {"species": "VF(NEtMe)3", "name": "tris(ethylmethylamido)fluorovanadium", "formula": "C9H24FN3V", "spin": "doublet", "⟨S²⟩_in_ωB97M-V": 0.765, "starts_relaxed": {"by the learned potential": 48, "by DFT, until clearly higher": 2}, "in_PBE0-D3(BJ)": {"bonds_to_the_centre": [{"ligand": "F", "count": 1, "distances_Å": {"V–F": 1.781}, "bond_order": 0.69, "relaxed_force_constant_N_per_m": 361, "ligand's_intrinsic_charge_e": -0.57}, {"ligand": "NEtMe", "count": 1, "distances_Å": {"V–N": 1.833}, "bond_order": 1.04, "relaxed_force_constant_N_per_m": 353, "ligand's_intrinsic_charge_e": -0.24}, {"ligand": "NEtMe", "count": 2, "distances_Å": {"V–N": 1.843}, "bond_order": 0.96, "relaxed_force_constant_N_per_m": 335, "ligand's_intrinsic_charge_e": -0.28}], "angles_degrees": {"F–V–N": [110, 112], "N–V–N": [107, 108, 109]}, "centre's_charge_e": {"intrinsic": 1.39, "Bader": 2.02}, "centre's_intrinsic_spin_population": 1.14, "dipole_moment_D": 2.63, "highest_filled_level_eV": -5.82, "orbital_gap_eV": 4.67, "zero_point_energy_kJ_per_mol": 875.5, "entropy_at_298_K_J_per_mol_K": 622, "strongest_harmonic_infrared_bands_[cm⁻¹,km/mol]": [[632, 134], [689, 146], [910, 137], [1019, 242], [2982, 318]], "atoms_Å": "V 0.000 0.000 0.000; F 1.542 0.816 0.357; C -3.449 2.094 -0.260; C -1.936 2.133 -0.105; N -1.392 1.011 0.633; C -1.744 1.005 2.034; H -3.766 1.175 -0.757; H -3.957 2.150 0.704; H -3.788 2.940 -0.861; H -1.647 3.072 0.390; H -1.471 2.148 -1.093; H -2.815 0.825 2.189; H -1.198 0.221 2.558; H -1.497 1.964 2.509; C 1.616 -2.845 2.158; C 1.080 -2.478 0.783; N -0.103 -1.644 0.828; C -1.306 -2.338 1.207; H 0.884 -3.413 2.735; H 2.515 -3.459 2.067; H 1.869 -1.943 2.717; H 1.866 -1.943 0.238; H 0.871 -3.393 0.208; H -1.258 -2.711 2.237; H -2.166 -1.671 1.137; H -1.494 -3.202 0.553; C -1.763 0.463 -3.660; C -1.509 -0.454 -2.472; N -0.241 -0.227 -1.817; C 0.907 -0.641 -2.589; H -2.745 0.261 -4.092; H -1.732 1.510 -3.354; H -1.020 0.320 -4.447; H -2.304 -0.317 -1.736; H -1.571 -1.502 -2.806; H 1.821 -0.533 -2.000; H 0.827 -1.690 -2.909; H 1.040 -0.027 -3.487"}}, {"species": "HNEtMe", "name": "ethylmethylamine", "formula": "C3H9N", "smiles": "CCNC", "spin": "singlet"}], "run_times": ["search over shapes, conformers and spins, with the learned potential OrbMol-v2, 4 runs (2 to 49 atoms): 10 to 1,105 s each on 4 vCPUs (AMD EPYC).", "PBE0-D3(BJ) relaxations and vibrations, in the DFT code (49 atoms): 1,349 s on 32 vCPUs (AMD EPYC).", "single points in four functionals, with PBE0's charges and bond orders, in the DFT code, 2 runs (49 to 51 atoms): 541 to 562 s each on 32 vCPUs (AMD EPYC).", "PBE0-D3(BJ) relaxations and vibrations, in the DFT code, 2 runs (2 to 13 atoms): 4 to 25 s each on 4 vCPUs (AMD EPYC).", "single points in four functionals, with PBE0's charges and bond orders, in the DFT code, 2 runs (2 to 13 atoms): 9 to 39 s each on 4 vCPUs (AMD EPYC).", "PBE0-D3(BJ) relaxations and vibrations, in the DFT code (38 atoms): 2,281 s on 16 vCPUs (AMD EPYC).", "single points in four functionals, with PBE0's charges and bond orders, in the DFT code (38 atoms): 512 s on 16 vCPUs (AMD EPYC).", "search for the saddle point, with the learned potential OrbMol-v2 (51 atoms): 3,711 s on 4 vCPUs (AMD EPYC).", "PBE0-D3(BJ) saddle search and vibrations, in the DFT code (51 atoms): 2,019 s on 32 vCPUs (AMD EPYC)."]}